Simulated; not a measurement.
{"formula": "Ag2WO4", "space_group": "Pnn2", "property": "a calculation that gave no result", "of": "relaxed structure and ground state", "method": {"name": "HSE06", "program": "VASP 6.6.1", "in_general": "The crystal is relaxed with density functional theory in VASP, a plane-wave PAW code, using HSE06, a hybrid functional with a quarter of exact exchange at short range, with spin. DFT starts from a learned potential's guess (PET-MAD or PET-OMat) where that lies near the starting structure, and from the starting structure too where the guess goes far. A few collinear magnetic orders are tried wherever a moment survives, and the relaxation keeps the starting symmetry unless such an order lowers it. All this is at 0 K, for perfectly ordered crystals, without zero-point energy, spin–orbit coupling, a Hubbard U or long-range dispersion forces. VASP gives the energies, forces and stresses, and our own optimiser moves the atoms and the cell, with the stress corrected for the finite cutoff."}, "notes": ["Its times may leave out other runs that it had begun."], "structure": {"relaxed_in": null, "starting_structure": "a calculated one from the Materials Project", "before_relaxation": {"space_group": "Pnn2", "cell": {"a": 5.95, "b": 11.164, "c": 12.305}, "sites": [["Ag", "2a", 0, 0, 0], ["Ag", "2a", 0, 0, 0.3267], ["Ag", "2a", 0, 0, 0.6621], ["Ag", "2b", 0, 0.5, 0.3111], ["Ag", "4c", 0.0132, 0.2458, 0.1433], ["Ag", "4c", 0.0204, 0.2378, 0.4981], ["W", "2b", 0, 0.5, 0.6748], ["W", "2b", 0, 0.5, 0.964], ["W", "4c", 0.0359, 0.2494, 0.8216], ["O", "4c", 0.1276, 0.8109, 0.9366], ["O", "4c", 0.1354, 0.8114, 0.7086], ["O", "4c", 0.1497, 0.5872, 0.8205], ["O", "4c", 0.1858, 0.5795, 0.5821], ["O", "4c", 0.1921, 0.5751, 0.0567], ["O", "4c", 0.1985, 0.3666, 0.709], ["O", "4c", 0.2005, 0.3657, 0.9319], ["O", "4c", 0.2111, 0.6539, 0.3179]]}}, "notes_on_the_results": {"notes": ["It was stopped before it finished."]}, "run_times": {"this_calculation": ["The learned potential PET-MAD, first guess at the structure, which DFT may not use (56 atoms): 23 s on 4 vCPUs (Intel Xeon).", "VASP, r²SCAN single point, 2 runs (56 atoms, 12 k-points, spin-polarised, light settings): 18 to 30 min each on 16 vCPUs (AMD EPYC).", "The learned potential PET-OMat, finite-difference Hessian to precondition DFT's relaxation, 6 runs (56 atoms): 17 to 25 s each on 4 vCPUs, summing to 2.0 min.", "VASP, r²SCAN relaxation, 3 runs (56 atoms): from 43 min (4 k-points, 8 steps) to 80 min (12 k-points, 7 steps) on 16 vCPUs (AMD EPYC), summing to 3.0 h.", "VASP, r²SCAN relaxation, 2 runs (56 atoms, 45 k-points, 3 steps): 30 to 48 min each on 32 vCPUs (AMD EPYC).", "VASP, HSE06 relaxation, unfinished (56 atoms, 2 k-points): 10 h on 32 vCPUs (AMD EPYC).", "Together these used 423 vCPU-hours."]}}